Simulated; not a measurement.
{"formula": "La4AsPSe2", "space_group": "P2/m", "property": "Bader charges", "method": {"name": "r²SCAN+rVV10, with Bader's analysis of the density", "program": "our DFT code", "known_error": "In our tests on over 100 crystals, our DFT code's and VASP's mean charges of an element differed by 0.01 e in the median, and by about 0.3 e at most, in perchlorates, where our DFT code's match a calculation with all the electrons."}, "notes": ["A Bader charge is not an oxidation state: in a salt it's usually smaller, and in an alloy it also counts how the atoms share the space.", "Our own script averages the atoms' charges, and gives any maximum of the density on a bond between two like atoms of a non-metal or metalloid to those atoms.", "Electrons between the atoms, as in an electride, count as an atom's unless the density has a maximum there."], "structure": {"cell": {"a": 7.449, "b": 4.302, "c": 7.491, "beta": 109.24}, "sites": [["La", "2m", 0.2585, 0, 0.7636], ["La", "2n", 0.2498, 0.5, 0.2391], ["As", "1a", 0, 0, 0], ["P", "1e", 0.5, 0.5, 0], ["Se", "1f", 0, 0.5, 0.5], ["Se", "1g", 0.5, 0, 0.5]], "relaxed_in": "r²SCAN+rVV10", "starting_structure": "a calculated one from the Alexandria database"}, "values": {"mean_charges_e": {"La": 1.63, "As": -1.78, "P": -1.86, "Se": -1.43}, "mean_basin_volumes_Å3": {"La": 23.0, "As": 34.2, "P": 32.6, "Se": 33.8}}, "ground_state": {"method": "r²SCAN+rVV10", "program": "our DFT code", "energy_above_hull_meV_per_atom": 0, "magnetic_order": "none"}, "run_times": {"this_property": ["Our DFT code, r²SCAN+rVV10 single point with Bader charges (8 atoms, 384 k-points): 16 s on 16 vCPUs (AMD EPYC)."]}}